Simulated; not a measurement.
{"fragment": "HCl", "formula": "HCl", "covered_by": "Cl*, 7 in the cell, or 6.8 a nm²", "face": "Ir(111)", "about": "Part of a network of reactions for the thermal atomic layer deposition of Ir on itself. The slab was cut from the crystal at rev-vdW-DF2's lattice (a = 3.859 Å), and is 11.1 Å thick, with its lowest 67% of atoms held. In rev-vdW-DF2's tests of this slab with Cl, CO and an adatom, a finer k-mesh than the energies' moved an energy of adsorption by up to 0.02 eV (1.0%), a wider cell (where the site was the same) by 0.05 eV (2.3%), and more held layers by 0.06 eV (2.9%), where the percentages are of those energies' mean size.", "method": "Plane-wave PAW DFT in our DFT code. rev-vdW-DF2 made the structures and vibrations, from starts that learned potentials proposed, and r²SCAN+rVV10, optB88-vdW and RPBE are single points on those structures. optB88-vdW is close kin to rev-vdW-DF2, so their agreement shows little. RPBE has no dispersion, so it binds large fragments too weakly, to the slab and to each other. A star marks what is adsorbed. Energies are electronic, with no zero-point energy unless they say so. PET-MAD ran with D3 dispersion. The slab is Ir96, with its lowest 64 atoms held, in a cell of 1.03 nm² by 30 Å, with a dipole correction. Its k-mesh is 2×2 shifted for structures and 3×3 shifted for energies, which are extrapolated from a Gaussian smearing of 0.2 eV. Each energy had a search for lower electronic states. rev-vdW-DF2's also tested for a magnet, and the other methods have spin only where it found one. In a bond or a structure the slab's atoms are marked (s) and the layer's (l), and z is from the slab's highest atom under the layer alone. Atoms count as bonded within 1.22 times the sum of their covalent radii plus 0.1 Å, and hollows of different stacking aren't told apart. Wavenumbers are with the slab held still, so by the reduced mass the stretch of a bond to one of its atoms is too low, by up to about half where that atom is much the lighter. The layer is held still too, so the stretch of a heavy atom's bond to one of its light atoms can be several times too low. The layer's copies are spectators, and whatever the equation names is added to them. Every structure has that same count, which stay whole on the slab but are arranged anew, and its energy is taken against the layer alone, as its own search arranged it, which needn't be the lowest way. What is added can squeeze the spectators into the rest of a small cell, which can cost more than on a wide face at this coverage. Only a metal atom that is added, bare or in a complex, may bond to spectators, and not if one of its ligands is their like. Any other bond to one counts as another species, and so as another step. Whether such a layer would form, or last at a process's temperature, isn't tested here.", "the_layer_alone_in_rev-vdW-DF2": {"copies_by_their_bonds": {"Cl to 2 Ir": 4, "Cl to 3 Ir": 2, "Cl to 1 Ir": 1}}, "known_errors": ["Against 9 binding energies of H, O and small molecules on Ru, Rh and Ir, derived from measurements, the mean absolute error was 0.33 eV (29% of the mean size) in rev-vdW-DF2, 0.49 (43%) in r²SCAN+rVV10, 0.33 (29%) in optB88-vdW and 0.29 (25%) in RPBE. In rev-vdW-DF2, all of them were too strong. RPBE's error is mostly that of NH₃ and two alkanes, which it binds too weakly or not at all. In rev-vdW-DF2, 7 differences between them of over 0.2 eV (0.61 on average) were 25% off, and 100% had the right sign. So rev-vdW-DF2 missed our pass mark (0.2 eV and 25%, with differences under 50% off and 85% right in sign). Trends between faces are barely tested. No measured case had a halogen, a precursor or a large ligand, or was on Mo or a compound.", "That check is of clean faces. Among spectators only two values were checked, water's binding among O on Ru and CO's barrier to burning among O on Rh (with 0.44 of a layer, against the measured 0.5), and the mean absolute error was 0.18 eV (20% of the mean size) in rev-vdW-DF2, 0.33 (37%) in r²SCAN+rVV10, 0.18 (21%) in optB88-vdW and 0.27 (30%) in RPBE. These are too few for a pass.", "A lower arrangement may exist. A fragment that is no step's reactant has seldom had such a start.", "Of 161 random states and tops on covered faces, a search twice as long from another seed found one lower by over 0.1 eV for 29 (18%), by 1.12 eV at most, and only a higher one for 25. It found one for 1 of the 2 that had none.", "In 14 random cases with no spin in the narrower cells, VASP's r²SCAN+rVV10 gave the saddles' heights over their two ends within 0.008 eV of this program's on average (1.0% of their mean size), and 0.04 eV at worst."], "search": "The learned potential PET-MAD relaxed 56 starts, and then 32 changes to the lowest. Some were set aside, as it bonded to a spectator (15 starts). Another learned potential relaxed the lowest again. DFT relaxed 5 of the proposed structures.", "reaction": "HCl(g) → HCl*", "its_energy_eV": {"covered": {"rev-vdW-DF2": -0.31, "r²SCAN+rVV10": -0.35, "optB88-vdW": -0.34, "RPBE": 0.04, "range": "0.39 eV, 150% of their mean size (0.04 eV without RPBE)", "signs": "differ, but only by RPBE's"}, "clean": {"rev-vdW-DF2": -0.27, "r²SCAN+rVV10": -0.39, "optB88-vdW": -0.28, "RPBE": 0.22}}, "rise_from_the_clean_face_eV": {"rev-vdW-DF2": -0.03, "r²SCAN+rVV10": 0.05, "optB88-vdW": -0.07, "RPBE": -0.18, "range": "0.23 eV, of values near zero (0.12 eV without RPBE)", "signs": "differ"}, "in_rev-vdW-DF2": {"bonded": "it lies clear of the slab", "bonded_on_the_clean_face": "Cl to 1 Ir", "bonds_to_the_slab_Å": "none, and the nearest contact is 3.74 Å", "own_bonds_Å": {"Cl1–H2": 1.31}, "bader_charge_e": -0.03, "bader_charges_e": {"Cl1": -0.34, "H2": 0.31}, "work_function_eV": {"the_layer_alone": 5.58, "with_it": 5.88}, "wavenumbers_cm-1": "47 50 81 380 410 2518", "to_the_nearest_spectators_Å": ["H2–Cl(l) 2.21", "Cl1–Cl(l) 3.54", "Cl1–Cl(l) 3.60"], "structure_Å": "Cl1 0.00 0.00 4.15; H2 0.95 -0.53 3.41; Cl(l) 2.66 -1.45 2.35; Cl(l) 1.16 2.41 1.84; Cl(l) -0.97 -2.70 1.97"}, "notes": ["HCl* is bound differently on the clean face (Cl to 1 Ir), so the two faces' values are of unlike states."], "doubts": ["Some of these results are doubtful; see the notes after them."], "notes_on_the_results": {"doubts": ["In rev-vdW-DF2 1 of 5 starts of HCl* didn't stay as they were. The lowest of those bonded to a spectator, or changed or pushed off one, 0.17 eV below the given state, which may be short-lived."]}, "run_times": ["a search for a fragment's layers with the learned potential PET-MAD (112 atoms): 2,053 s on 16 vCPUs (AMD EPYC).", "anneals by molecular dynamics, and relaxations with a learned potential, and not DFT (103 atoms): 109 s on one shared H100.", "relaxations with a learned potential, and not DFT, 2 runs (103 to 105 atoms): 1 to 2 s each on one shared H100.", "rev-vdW-DF2 relaxation of a slab in our DFT code, 9 runs (103 to 105 atoms): 81 to 232 s each on 16 vCPUs (AMD EPYC, Intel Xeon).", "rev-vdW-DF2 single point on a slab in our DFT code, with a search for lower electronic states, 4 runs (103 to 105 atoms): 47 to 955 s each on 16 vCPUs (AMD EPYC, Intel Xeon).", "a search for a fragment's poses with the learned potential PET-MAD (98 atoms): 288 s on 16 vCPUs (AMD EPYC).", "a search for a fragment's poses among spectators with the learned potential PET-MAD (105 atoms): 425 s on 16 vCPUs (Intel Xeon).", "r²SCAN+rVV10 single point on a slab in our DFT code, with a search for lower electronic states, 2 runs (103 to 105 atoms): 290 to 826 s each on 16 vCPUs (AMD EPYC, Intel Xeon).", "optB88-vdW single point on a slab in our DFT code, with a search for lower electronic states, 2 runs (103 to 105 atoms): 98 to 181 s each on 16 vCPUs (AMD EPYC, Intel Xeon).", "RPBE single point on a slab in our DFT code, with a search for lower electronic states, 2 runs (103 to 105 atoms): 77 to 370 s each on 16 vCPUs (Intel Xeon).", "rev-vdW-DF2 force constants of an adsorbate by finite differences in our DFT code (105 atoms): 408 s on 16 vCPUs (AMD EPYC)."]}